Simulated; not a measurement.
{"formula": "K2AgZnBr5", "space_group": "Cmc2_1", "property": "relaxed structure and formation energy", "method": {"name": "r²SCAN+rVV10", "program": "dft"}, "notes": ["A learned potential took the relaxation's first steps, and DFT finished it. No distortion of lower symmetry was looked for, except any that an order of spins or orbitals brings, so the crystal may be unstable against one.", "The hull is built from a list of measured and predicted phases of these elements, in the same method. Most of those were relaxed by a learned potential and then loosely by DFT, which in a few left the potential's cell as it was.", "In our tests the cohesive energies of 22 transition metals missed by 0.4 eV per atom on average, and a compound carries its elements' errors in proportion.", "A label such as K1 counts that element's sites, in the structure's order.", "The formation energy is relative to bcc K, fcc Ag, hcp Zn and solid Br₂.", "Our list of phases has no other structure of this formula, so none was compared.", "r²SCAN+rVV10 puts Cu's and Ag's filled d levels too high, so such a compound's gap is typically 1 to 2 eV too narrow, and can close."], "values": {"formation_energy_eV_per_atom": -1.316, "energy_above_hull_meV_per_atom": 24, "cohesive_energy_eV_per_atom": 2.88, "band_gap_eV": 2.51, "gap_is_direct": true, "least_direct_gap_eV": 2.51, "density_g_per_cm3": 4.14, "volume_Å3_per_atom": 29.04, "magnetic_order": "none", "dimensions_of_bonding": 3, "is_polar": true, "nearest_neighbours_Å": {"Zn–Br": 2.4, "Ag–Br": 2.69, "K–Br": 3.19}, "neighbours": {"K1": "7 Br at 3.20 to 3.64 Å [1 more Br at 4.15 Å]", "K2": "8 Br (7 at 3.19 to 3.44 and 1 at 3.92 Å)", "Ag": "6 Br (5 at 2.69 to 3.00 and 1 at 3.50 Å) [AgBr₆ octahedron, uneven bonds, angles 75 to 105°]", "Zn": "4 Br (1 at 2.40, 1 at 2.42 and 2 at 2.47 Å) [ZnBr₄ tetrahedron, angles 103 to 113°]", "Br1": "2 Zn at 2.47 Å (113° apart), 1 Ag at 3.50 Å and 1 K at 3.92 Å", "Br2": "2 Ag at 2.76 Å (97° apart) and 3 K (2 at 3.21 and 1 at 3.26 Å)", "Br3": "1 Zn at 2.42 Å, 2 Ag at 3.00 Å and 3 K (2 at 3.44 and 1 at 3.64 Å)", "Br4": "1 Ag at 2.69 Å and 4 K (2 at 3.19 and 2 at 3.20 Å)", "Br5": "1 Zn at 2.40 Å and 4 K (2 at 3.32 and 2 at 3.37 Å)"}, "shortest_distances_of_other_pairs_Å": {"Ag–Zn": 3.91}, "lowest_mixture_of_other_formulas": [{"formula": "K2ZnBr4", "space_group": "P2_1", "share_of_atoms": 0.778, "formation_energy_eV_per_atom": -1.598, "structure_is_from": "the Materials Project"}, {"formula": "AgBr", "space_group": "Fm-3m", "share_of_atoms": 0.222, "formation_energy_eV_per_atom": -0.436, "structure_is_from": "the Materials Project"}], "energy_above_that_mixture_meV_per_atom": 24}, "structure": {"cell": {"a": 4.133, "b": 19.179, "c": 13.191}, "sites": [["K", "4a", 0, 0.1272, 0], ["K", "4a", 0, 0.1297, 0.3685], ["Ag", "4a", 0, 0.2257, 0.7145], ["Zn", "4a", 0, 0.4329, 0.1133], ["Br", "4a", 0, 0.0433, 0.7103], ["Br", "4a", 0, 0.2992, 0.3479], ["Br", "4a", 0, 0.3124, 0.0596], ["Br", "4a", 0, 0.3644, 0.6847], ["Br", "4a", 0, 0.4951, 0.9559]], "relaxed_in": "r²SCAN+rVV10", "before_relaxation": {"source": "a calculated one from the Alexandria database", "space_group": "Cmc2_1", "cell": {"a": 4.193, "b": 20.466, "c": 13.496}, "sites": [["K", "4a", 0, 0.1223, 0], ["K", "4a", 0, 0.1333, 0.3684], ["Ag", "4a", 0, 0.2258, 0.723], ["Zn", "4a", 0, 0.434, 0.1122], ["Br", "4a", 0, 0.0387, 0.7066], ["Br", "4a", 0, 0.2975, 0.3538], ["Br", "4a", 0, 0.3191, 0.0691], ["Br", "4a", 0, 0.3557, 0.6841], ["Br", "4a", 0, 0.4924, 0.956]]}}, "notes_on_the_results": {"notes": ["Through its 6 Br, Ag shares edges with 2 Ag and 2 Zn. Through its 4 Br, Zn shares edges with 2 Ag, and corners with 2 Zn (Zn–Br–Zn 113°). That count leaves out K.", "No moments survive from a start with parallel spins.", "The band gap is direct, at Γ."], "on_the_method": {"known_error": "On compounds with a large volume per atom in our tests, it missed measured formation enthalpies by 0.06 eV per atom and volumes by 1.7% on average. Its competing phases and elements may have used any of our builds. Put on one zero, their energies agreed within 0.13 meV per atom in nine of ten, but about one magnetic run in fifty ended in another state."}}, "run_times": {"relaxation_and_ground_state": ["The learned potential PET-MAD, first guess at the structure, which DFT may not use (18 atoms): 8 s on 4 vCPUs (AMD EPYC).", "r²SCAN+rVV10 single point (18 atoms, 20 k-points, spin-polarised): 43 s on 4 vCPUs (Intel Xeon).", "r²SCAN+rVV10 single point (18 atoms, 80 k-points): 22 s on 16 vCPUs (Intel Xeon).", "r²SCAN+rVV10 relaxation (18 atoms, 20 k-points, 7 steps): 33 s on 16 vCPUs (Intel Xeon).", "r²SCAN+rVV10 single point with band energies (18 atoms, 20 k-points, bands at 48 k-points): 26 s on 16 vCPUs (Intel Xeon).", "r²SCAN+rVV10 single point with band energies (18 atoms, 20 k-points, bands at 5 k-points): 28 s on 4 vCPUs (Intel Xeon).", "Together these used 27 vCPU-minutes."]}}